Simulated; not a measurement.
{"formula": "Mo2BC", "space_group": "Cmcm", "property": "sound speeds, the Debye temperature, and rough estimates of the thermal conductivity", "method": {"name": "Christoffel's equation for sound, starting from the crystal as relaxed in AM05", "program": "VASP 6.6.1", "in_general": "The elastic constants, from strained cells in the ground state's own method, give the speeds and the Debye temperature. Cahill's model gives the conductivity of a glass, and Slack's formula a rough one for the crystal, with no scattering calculated and the anharmonicity guessed from Poisson's ratio. In our test on 51 measured crystals, with r²SCAN's elastic constants, Slack's was typically off by a factor of 2.6, either way. The ground state's own program gives the stresses. Our own scripts fit the elastic constants to them, and apply the published formulas."}, "structure": {"cell": {"a": 3.071, "b": 17.31, "c": 3.047}, "sites": [["Mo", "4c", 0, 0.072, 0.25], ["Mo", "4c", 0, 0.3147, 0.25], ["B", "4c", 0, 0.4715, 0.25], ["C", "4c", 0, 0.1915, 0.25]], "relaxed_in": "AM05", "starting_structure": "a calculated one from the Materials Project"}, "values": {"longitudinal_sound_speed_of_a_polycrystal_in_km/s": null, "shear_sound_speed_of_a_polycrystal_in_km/s": null, "Debye_mean_of_the_sound_speeds_in_km/s": null, "highest_sound_speed_in_any_direction_in_km/s": null, "lowest_sound_speed_in_any_direction_in_km/s": null, "acoustic_impedance_of_a_polycrystal_in_MRayl": null, "Debye_temperature_from_the_elastic_constants_in_K": null, "least_lattice_thermal_conductivity_at_300_K_by_Cahill's_model_in_W/(m_K)": null, "lattice_thermal_conductivity_at_300_K_by_Slack's_formula_in_W/(m_K)": null}, "notes_on_the_results": {"notes": ["Sound, from the elastic constants by VASP's AM05: not settled, since a strained cell's calculation failed."]}, "run_times": {"this_calculation": ["The learned potential PET-OMat, finite-difference Hessian to precondition DFT's relaxation (8 atoms): 10 s on 4 vCPUs (AMD EPYC).", "VASP, AM05 relaxation in a fixed cell for the elastic constants, unfinished (8 atoms, 22×22×22 k-mesh): 6.0 h on 16 vCPUs (AMD EPYC).", "Together these used 96 vCPU-hours."]}}